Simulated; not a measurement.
{"material": "amorphous Sb₁₀Se₉₀", "family": "infrared chalcogenide glasses", "design": {"base": "Se", "second": "Sb", "second_percent": 10, "third": null, "third_percent": 0, "fourth": null, "fourth_percent": 0}, "nominal_atomic_percent": {"Sb": 10.0, "Se": 90.0}, "method": "One cell of this glass. A learned potential (a NEP) made a melt of about 100 atoms at 1400 K. The DFT code then cooled it on r²SCAN+rVV10's own forces, from 1200 to 300 K at 14 K/ps under 0.3 GPa, at Γ, with large-core PAW datasets, a cutoff of 300 eV, a smearing of 0.15 eV, steps of 10 fs and a loose convergence of the electrons. It then relaxed the atoms and the volume at 0 K, with its usual datasets. One cell's values scatter about the glass's. The load was chosen to bring six trial glasses near their measured densities when a learned potential cooled them. So fast a quench leaves more disorder than a real glass has, and the composition may really crystallise or unmix. The DFT code calculated the cells in r²SCAN+rVV10 at Γ, without spin. A cell counts as relaxed if no force is over 0.15 eV/Å. A learned potential proposes how the ions follow a strain or a field, and directions in which it slides are pinned. That can leave one cell's modulus a fifth too high. The moduli are Voigt's averages, an upper bound. Neighbours are counted within 0.4 Å of the sum of their covalent radii but not across four-membered rings, and their means are over the atoms. The mean bond length averages each kind of bond's median. The formation energy is from the elements' crystals, in the same build and at the same cutoff but on their own k-meshes, with no correction. The electrons' responses are plain r²SCAN's. ε∞ and the Born charges are by perturbation theory, on a shifted 2×2×2 mesh. The spectrum is the DFT code's, of independent electrons on a 2×2×2 mesh, with the empty bands raised by HSE06's shift. Tauc's line is fitted where α is 100,000 to 400,000 per cm. The index is at 1550 nm, from that spectrum alone. The index leaves out the defects' absorption, below the Tauc gap or under 0.25 eV in r²SCAN. From that cut up to the foot of the range of Tauc's fit, or to 0.2 eV above the cut if that is higher, ε₂ is capped by a curve of Tauc's form, (1 − cut/E)², which is scaled to meet the spectrum there, so that ε₂ falls to zero with no step. That shape is a choice. The cut, and the share of ε₂ that the cap keeps, are the whole glass's. A nearly gapless cell's index can be a fifth from the others'. In plain r²SCAN this cell's gap is 1.14 eV at Γ, but 1.00 eV on the spectrum's mesh, so a gap at Γ overstates its band gap.", "check_against_measurements": "None of these values has been checked against measurements.", "atoms_in_the_cell": {"Sb": 10, "Se": 90}, "density_g_per_cm3": 4.416, "youngs_modulus_gpa": null, "mean_coordination": 2.1, "mean_bond_length_angstrom": 2.426, "formation_energy_ev_per_atom": 0.031, "static_dielectric_constant": 9.756, "refractive_index": 2.726, "tauc_gap_ev": 1.525, "bulk_modulus_gpa": null, "shear_modulus_gpa": null, "electronic_dielectric_constant": 7.692, "hse06_gap_between_levels_at_gamma_ev": 1.645, "failures": [], "structure_relaxed_by_dft": {"cubic_cell_side_angstrom": 14.628, "positions_angstrom": {"Sb": [[8.927, 10.048, 7.309], [2.192, 0.177, 12.672], [10.563, 11.243, 3.903], [13.095, 13.429, 9.04], [0.698, 1.615, 4.928], [5.36, 9.109, 1.549], [12.494, 3.373, 9.951], [6.546, 2.057, 3.704], [13.141, 3.886, 3.153], [0.719, 9.315, 8.151]], "Se": [[0.407, 11.32, 12.537], [14.482, 3.171, 1.011], [6.252, 0.215, 5.313], [11.505, 9.227, 5.307], [7.004, 10.865, 8.872], [8.371, 11.562, 5.258], [8.666, 4.987, 4.777], [13.019, 10.601, 6.493], [7.867, 8.667, 12.528], [5.697, 7.135, 9.224], [6.354, 5.274, 1.628], [2.983, 9.661, 2.496], [8.345, 1.955, 9.381], [1.065, 11.956, 7.778], [11.781, 3.322, 12.484], [5.601, 9.328, 12.509], [6.845, 3.91, 5.781], [3.256, 13.612, 1.884], [8.861, 5.16, 13.591], [5.664, 14.22, 8.581], [0.855, 2.082, 11.39], [12.613, 1.306, 13.317], [0.117, 1.39, 7.507], [1.382, 8.643, 5.708], [12.824, 12.514, 0.769], [12.975, 1.385, 3.867], [9.264, 9.611, 2.355], [0.308, 5.41, 7.999], [10.013, 11.133, 11.085], [6.743, 12.912, 1.349], [12.026, 4.436, 6.351], [14.443, 5.21, 14.47], [14.287, 12.754, 2.604], [7.814, 6.888, 8.294], [3.961, 2.365, 3.609], [9.864, 5.138, 6.911], [3.61, 4.367, 13.039], [12.208, 14.349, 6.754], [0.608, 4.201, 4.643], [13.31, 10.621, 14.154], [6.961, 2.02, 0.382], [2.399, 1.201, 8.156], [11.083, 14.319, 12.444], [3.465, 12.317, 14.57], [5.629, 3.932, 11.855], [9.852, 14.292, 6.692], [2.526, 2.786, 9.887], [8.417, 6.361, 0.904], [12.148, 10.958, 8.704], [11.028, 0.061, 10.148], [9.094, 10.553, 13.168], [2.105, 10.433, 0.463], [10.92, 7.105, 10.382], [2.439, 7.19, 10.515], [5.213, 13.27, 10.705], [4.955, 5.485, 6.008], [3.464, 2.817, 0.128], [0.876, 6.815, 1.142], [3.556, 4.133, 2.149], [8.464, 12.433, 9.895], [1.091, 14.491, 1.842], [5.818, 7.007, 3.1], [6.034, 1.878, 8.93], [2.975, 9.236, 9.466], [10.073, 0.085, 1.092], [8.643, 13.979, 2.695], [5.119, 12.047, 5.215], [10.28, 4.889, 9.991], [13.251, 6.447, 6.772], [14.527, 13.577, 12.365], [9.268, 2.28, 0.458], [1.41, 12.291, 5.453], [13.858, 7.27, 2.887], [13.782, 8.493, 11.941], [4.553, 10.416, 6.766], [14.135, 5.368, 10.196], [7.633, 8.097, 6.266], [3.306, 13.64, 5.43], [1.353, 7.775, 12.503], [11.937, 7.083, 12.497], [3.724, 8.47, 5.725], [11.773, 6.853, 1.943], [4.572, 5.251, 8.277], [2.878, 13.156, 10.801], [9.4, 1.919, 7.284], [6.409, 0.788, 13.098], [4.703, 7.806, 14.06], [7.31, 13.251, 13.823], [10.894, 8.791, 0.875], [7.175, 5.693, 11.988]]}}, "notes_on_the_results": {"why_null": "Values of youngs_modulus_gpa, bulk_modulus_gpa and shear_modulus_gpa that aren't known to be sound are left out."}, "run_times": ["melt and quench on a learned NEP in LAMMPS, and an anneal on PET-MAD-S 1.6, of which only 4 hot melts are used here, 6 runs (100 atoms): 789 to 1,122 s each on 4 vCPUs (AMD EPYC).", "r²SCAN+rVV10 dynamics in the DFT code, for one of a quench's four stages, 16 runs (100 atoms): 2,061 to 9,216 s each on 16 vCPUs (AMD EPYC, Intel Xeon).", "r²SCAN+rVV10 relaxation, 4 runs (100 atoms): 189 to 287 s each on 8 vCPUs (AMD EPYC).", "r²SCAN+rVV10 elastic constants in the DFT code, with the ions' moves proposed by the learned potential PET-MAD-S 1.6, 4 runs (100 atoms): 233 to 407 s each on 16 vCPUs (Intel Xeon).", "r²SCAN optical spectrum and HSE06 levels in the DFT code, 4 runs (100 atoms): 127 to 459 s each on 16 vCPUs (AMD EPYC, Intel Xeon).", "r²SCAN response to a field in the DFT code, 4 runs (100 atoms): 600 to 1,947 s each on 16 vCPUs (AMD EPYC, Intel Xeon).", "r²SCAN+rVV10 force constants in the DFT code, along moves proposed by the learned potential PET-MAD-S 1.6, 4 runs (100 atoms): 145 to 215 s each on 16 vCPUs (AMD EPYC, Intel Xeon)."]}